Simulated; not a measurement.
{"formula": "FrNiO2", "space_group": "C2/m", "property": "band gap", "method": {"name": "HSE06, without phonons or spin–orbit coupling, but for the values that name the coupling", "program": "dft", "known_error": "In our tests on 44 magnetic insulators of 3d metals, HSE06 missed the measured gap, mostly an edge of absorption, by 0.7 eV on average, and was usually too wide."}, "notes": ["Whether the gap is direct is judged in the zone of the magnetic cell, which is twice as large as the crystal's primitive cell and folds its bands.", "Excitations within a partly filled d shell can absorb light far below this gap.", "That is with the moments along c, and is only an estimate, since a magnet's band edges may be other states in the two methods.", "The remaining notes are on the crystal's structure and ground state.", "Rough estimates, from structures that learned potentials relaxed, put some other structures of this formula higher, and DFT didn't calculate them.", "Nearly all the compounds of Fr from which the hull is built are copies of like elements' compounds, so a missing competing phase is likelier than usual.", "r²SCAN+U can choose the wrong magnetic order, or give one to a crystal that really has none."], "caution": "The crystal's structure or ground state is in some doubt; see the notes after the results.", "values": {"band_gap_eV": 3.07, "gap_type": "direct", "least_direct_gap_eV": 3.07, "band_gap_with_spin_orbit_eV": 3.06, "sizes_of_the_largest_moments_within_atomic_spheres_μB": {"Ni": 0.81}}, "structure": {"cell": {"a": 12.273, "b": 5.538, "c": 5.412, "beta": 91.43}, "sites": [["Fr", "4i", 0.1812, 0, 0.2443], ["Ni", "4i", 0.4987, 0, 0.25], ["O", "4i", 0.401, 0, 0.0011], ["O", "4i", 0.4013, 0, 0.5062]], "relaxed_in": "r²SCAN+U (U = 2.4 eV on Ni)", "starting_structure": "a guess, made by putting other elements into another crystal's structure, with its cell estimated from like compounds, by learned potentials and a fit to DFT's volumes"}, "ground_state": {"method": "r²SCAN+U", "program": "dft", "energy_above_hull_meV_per_atom": 0, "band_gap_eV": 1.96, "band_gap_with_spin_orbit_eV": 1.94, "magnetic_order": "antiferromagnetic", "kind_of_order_is_decided_in_this_method": false}, "notes_on_the_results": {"notes": ["The gap with spin–orbit coupling is HSE06's, less the 0.01 eV that the coupling takes from the gap in r²SCAN+U on this structure.", "The remaining notes are on the crystal's structure and ground state.", "The magnetic order is undecided, since the lowest states are too close to rank with confidence.", "The gap depends on the order: in r²SCAN+U and on the same k-points, another state, with a net moment of 1.0 μB per formula unit, has a gap that is 0.10 eV narrower."]}, "run_times": {"this_property": ["HSE06 single point with band energies (16 atoms, 18 k-points, bands at 9 k-points, spin-polarised): 57 s on 32 vCPUs (Intel Xeon)."]}}